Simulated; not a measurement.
{"formula": "GaSnBiTe", "space_group": "R3m", "property": "optical response and colour of a metal", "method": {"name": "r²SCAN+rVV10", "program": "dft", "known_error": "In our tests on 21 metals, its reflectance near 633 nm missed the measured one by 4 percentage points in the median, but by 19 to 28 in copper, TiN and AuAl₂, and in an earlier test by 38 in VN."}, "notes": ["The spectrum is that of independent particles, without local fields or spin–orbit coupling. The free electrons' damping isn't calculated, but taken as 0.1 eV. The transitions between bands are smeared by 0.1 eV, and their lifetimes, which would smooth peaks and dips, are left out.", "A reflectance is a flat surface's at normal incidence, and the colour is that of its mirror reflection in daylight. They and ε are means over polarisations. The film is free-standing and has that mean ε, and the sunlight is AM1.5G. The sphere is far smaller than the wavelength, and a value for a range is a mean over photon energy.", "Local fields would change ε most for light polarised perpendicular to its layers."], "caution": "Some of these results are doubtful; see the notes after them.", "values": {"unscreened_plasma_energy_of_free_electrons_eV": null, "polarisation_of_plasmon_and_onset": "none, as they are those of the mean ε", "lowest_plasmon_eV": null, "interband_onset_eV": null, "reflectance_percent": {"450 nm": 46, "550 nm": 43, "633 nm": 43, "650 nm": 43}, "permittivity_at_633_nm": {"ε1": 18, "ε2": 11}, "interband_ε2": {"0.5 eV": 1.6, "0.75 eV": 2.0, "1 eV": 1.9, "1.25 eV": 1.7, "1.5 eV": 2.7, "2 eV": 11, "3 eV": 18, "5 eV": 8.3}, "colour_CIELAB": {"L*": 71, "a*": 1, "b*": -3, "C*": 3}, "sunlight_absorbed_by_an_opaque_piece_percent": 60, "daylight_through_a_10_nm_film_percent": 29, "width_of_hyperbolic_range_eV": 0.0, "absorption_of_a_small_sphere_in_water_um2_per_um3": {"400 to 700 nm": 7.1, "700 to 1350 nm": 0.94}, "mean_interband_ε2_from_800_to_2500_nm": 2.0}, "structure": {"cell": {"a": 4.295, "c": 25.515}, "sites": [["Ga", "3a", 0, 0, 0], ["Sn", "3a", 0, 0, 0.1021], ["Bi", "3a", 0, 0, 0.8254], ["Te", "3a", 0, 0, 0.2878]], "relaxed_in": "r²SCAN+rVV10", "starting_structure": "a calculated one from the Alexandria database"}, "ground_state": {"method": "r²SCAN+rVV10", "program": "dft", "energy_above_hull_meV_per_atom": 78, "magnetic_order": "none"}, "notes_on_the_results": {"notes": ["In this method it is a semimetal, whose few free carriers depend on how the Fermi level is smeared. Their plasma energy comes out about 0.5 eV (0.5 across c and 0.7 along c), which is too rough to count as a value, and the plasmon gets none either.", "Up to 8 eV, the mean ε₂ of the transitions between bands has local peaks of 19 at 3.1 eV and 20 at 3.8 eV. It is already over 1 at 0.3 eV, the lowest energy that is looked at, so no onset is given.", "The absorption of a small sphere of it in water has no strong, clear peak between 0.5 and 5 eV, but rises to 60 μm² per μm³ by 5 eV. The sphere's plasmon needs ε₁ near −3.5 and a small ε₂.", "From 3.85 eV to 4.47 eV, ε₁ is negative for one polarisation and positive for another. But to count as hyperbolic it has to be larger in size than ε₂ in both, and no such range is 0.05 eV wide. Within that stretch it comes nearest at 4.20 eV, where ε is −4.2 + 15i across c and 2.1 + 11i along c.", "The remaining notes are on the crystal's structure and ground state.", "The ground state's bands, in r²SCAN+rVV10, touch or overlap only slightly, and that functional can close a real gap.", "Spin–orbit coupling takes the ground state's density of states at the Fermi level from 0.04 to 0.11 per eV per atom."]}, "run_times": {"this_property": ["r²SCAN+rVV10 single point with independent-particle optics (4 atoms, 256 k-points, 66 bands, k·p interpolation between the k-points): 31 s on 4 vCPUs (AMD EPYC)."]}}